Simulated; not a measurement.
{"formula": "Ta4WMo", "space_group": "P4/mmm", "property": "electron–phonon coupling and superconductivity", "method": {"name": "Harmonic phonons and their coupling to the electrons by linear response in r²SCAN, without spin–orbit coupling, and then the isotropic Eliashberg equations, with an assumed μ* of 0.13, the conventional value (arXiv:cond-mat/9604124), which we take at the phonons' root mean square energy", "program": "dft", "known_error": "In our tests on 39 superconductors it gave 0.3 to 5.5 times the measured transition temperature, and typically 1.3 times, on 20 its λ was typically 1.5 times the value inferred from experiment, and a few metals that hardly superconduct, or don't, got transitions of up to 12 K."}, "notes": ["The mesh of phonons stands for a supercell 17 Å wide. The electrons' smearing of 0.4 eV, with which the phonons were calculated, can hide a weak charge-density wave. For the sums over the Fermi surface, the phonons and their coupling were interpolated onto a much denser mesh.", "Spin–orbit coupling is left out, which may matter with Ta and W.", "Our own script gets the gap at 0 K, which is Δ and not 2Δ, from the isotropic transition by Mitrović's fit, the coherence length from that gap, and the penetration depth from λ and the plasma energy, as means over directions for a crystal without defects."], "structure": {"cell": {"a": 3.237, "c": 9.839}, "sites": [["Ta", "2g", 0, 0, 0.3409], ["Ta", "2h", 0.5, 0.5, 0.1604], ["W", "1a", 0, 0, 0], ["Mo", "1d", 0.5, 0.5, 0.5]], "relaxed_in": "r²SCAN", "starting_structure": "a calculated one from the Alexandria database"}, "values": {"electron_phonon_coupling_lambda": 0.7, "lambda_by_the_element_that_moves": {"Ta": 0.49, "W": 0.11, "Mo": 0.1}, "three_lowest_branches_share_of_lambda_percent": 36, "most_strongly_coupled_share_of_the_zone_that_gives_half_of_lambda_percent": 30, "superconducting_temperature_K": 3.3, "superconducting_temperature_at_other_mu_star_K": {"0.10": 4.5, "0.16": 2.2}, "superconducting_temperature_anisotropic_K": 3.7, "superconducting_temperature_by_mcmillans_formula_K": 3.7, "superconducting_temperature_by_allen_and_dynes_formula_K": 3.8, "superconducting_gap_meV": 0.51, "gap_spread_percent": 78, "london_penetration_depth_nm": 38, "coherence_length_nm": 140, "sommerfeld_coefficient_with_phonon_enhancement_mJ_per_K2_per_mol_of_formula_units": 22, "states_of_both_spins_at_fermi_level_per_eV_per_atom": 0.93, "plasma_energy_eV": 6.7, "root_mean_square_fermi_speed_1e6_m_per_s": 0.57, "coupling_weighted_logarithmic_mean_phonon_energy_meV": 12, "coupling_weighted_root_mean_square_phonon_energy_meV": 16, "lambda_times_mean_square_phonon_energy_meV2": 180, "phonon_energy_below_which_half_of_lambda_lies_meV": 15, "highest_phonon_energy_meV": 30}, "ground_state": {"method": "r²SCAN", "program": "dft", "energy_above_hull_meV_per_atom": 3, "magnetic_order": "none"}, "notes_on_the_results": {"notes": ["The anisotropic transition temperature is from equations that let the gap vary over the Fermi surface, and follow the density of states away from the Fermi level. At a quarter of that temperature, the middle 90% of the states at the Fermi level have gaps of 0.31 to 0.73 meV, a spread of 78% of their mean.", "With an eighth of the points on the mesh for the Fermi surface, λ comes out within 1%, and the transition within 0.1 K. The density of states on the mesh for the Fermi surface is 5% above the converged one, so λ is probably about as much too high. The figure that is given for the states at the Fermi level is the converged one, and not the mesh's. There were 2 runs, in which the phonons' mesh, the k-points and the Fermi surface's mesh stood for supercells of the following widths. At 13, 39 and 104 Å, the softest phonons depended much on their interpolation, and λ was 0.71. The run at 17, 34 and 101 Å gave this result. At q = (0, 0, 0.5) and q = (0.5, 0.5, 0.5) in the reciprocal axes of the cell that is given, where a distortion would double the primitive cell, the phonons are merely interpolated, so an instability there could be missed."]}, "run_times": {"this_property": ["r²SCAN single point, 2 runs (6 atoms): 5 s (100 k-points) and 12 s (864 k-points) on 4 vCPUs (Intel Xeon).", "r²SCAN relaxation (6 atoms, 384 k-points, 5 steps): 13 s on 4 vCPUs (Intel Xeon).", "r²SCAN DFPT electron–phonon coupling with its ground state, Boltzmann resistivity and Eliashberg equations, 2 runs (6 atoms): 21 min (432 k-points, 16-point q-mesh, 8,192-point fine k- and q-mesh) and 39 min (288 k-points, 36-point q-mesh, 7,776-point fine k- and q-mesh) on 60 vCPUs (Intel Xeon).", "Together these used 60 vCPU-hours."]}}